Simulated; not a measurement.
{"formula": "Zn4P6ON12", "space_group": "I-43m", "property": "point defect", "of": {"defect": "Zn on N's site"}, "method": {"name": "r²SCAN supercell at one k-point, searched from several starting structures in PBEsol, relaxed in VASP, given its energies by single points in our DFT code, corrected for its size, and set against HSE06's band edges", "program": "VASP 6.6.1 for the supercells' structures, with our DFT code for their energies, our DFT code for the band edges and the permittivity, and pydefect 0.10.1 for the correction", "known_error": "This sort of defect wasn't checked systematically, but donors' levels deeper than 0.1 eV were 0.4 eV from measured ones on average, and anion vacancies' 0.6 eV; formation energies were 0.5 eV off for Schottky and Frenkel pairs, nearly all in halides, and a like calculation of neutral oxygen vacancies was 0.8 eV off. All those tests but the oxygen vacancies' had VASP's energies for the supercells, and not our DFT code's. The cells weren't relaxed again in our DFT code, which would usually change the energies only slightly."}, "notes": ["The remaining notes are on the crystal's structure and ground state.", "The gap in r²SCAN is typically 20 to 30% too narrow, by our tests."], "caution": "Some of these results are doubtful; see the notes after them.", "structure": {"cell": {"a": 8.023}, "sites": [["Zn", "8c", 0.1483, 0.1483, 0.1483], ["P", "12d", 0.25, 0.5, 0], ["O", "2a", 0, 0, 0], ["N", "24g", 0.1374, 0.1374, 0.4015]], "relaxed_in": "r²SCAN", "starting_structure": "a calculated one from the Materials Project"}, "values": {"host_band_gap_eV": 4.64, "stable_charges": [3, 1, -1, -3], "further_charges_may_be_stable": true, "transition_levels": [{"charges": "+3/+1", "above_valence_band_eV": 2.09, "below_conduction_band_eV": 2.54}, {"charges": "+1/-1", "above_valence_band_eV": 2.83, "below_conduction_band_eV": 1.8}, {"charges": "-1/-3", "above_valence_band_eV": 4.63, "below_conduction_band_eV": 0.01}], "formation_energy_with_fermi_level_at_valence_band_top_eV": {"+3": null, "+2": 0.45, "+1": 2.37, "0": 5.21, "-1": 8.04, "-2": 12.76, "-3": 17.29}, "formation_energy_with_fermi_level_in_mid_gap_eV": 4.68, "growth_for_these_energies": {"chemical_potentials_from_elements_at_0_K_eV": {"Zn": -0.29, "N": -0.78}, "in_equilibrium_with": ["solid Zn₂PN₃ from the Materials Project", "solid Zn₃(PO₄)₂ from the Materials Project", "solid ZnP₂ from the Materials Project"]}}, "ground_state": {"method": "r²SCAN", "program": "our DFT code", "energy_above_hull_meV_per_atom": 0, "magnetic_order": "none"}, "notes_on_the_results": {"notes": ["Charges from +3 to −3 were calculated, in a supercell of 92 atoms whose images lie 11.3 Å apart. There, at one mean-value k-point, away from Γ, VASP relaxed 23 defect structures with PBEsol, and then, with r²SCAN, the best at each charge that the defect held. A relaxation stops, often at its first step in the second functional, once it is predicted to gain under 4 meV more in the first or 8 meV in the second, and that gain is counted. One that runs out of steps may have up to 50 meV left. The size correction (after Kumagai and Oba) uses a static permittivity of 8.6.", "Aligned by the mean electrostatic potential, HSE06's valence-band top lies 0.68 eV below r²SCAN's, and its conduction-band bottom 0.44 eV above r²SCAN's, whose gap is 3.53 eV with the supercell's settings. Unless it is said below, a deep level stays put while those edges move, so its depth changes by that edge's shift.", "The formation energies and levels are from single points in our DFT code with r²SCAN, at the same k-point, on the structures that VASP relaxed: the perfect cell's and the defect's at charges of +3, +2, +1, 0, −1, −2 and −3. The elements' energies are our DFT code's too, as the chemical potentials are. The structures, the spins, the orbitals that decide which states count and the relaxation that follows a capture are VASP's. So are r²SCAN's own gap and band edges above.", "The level (+3/+1) takes more than one electron at once (negative U), and there the charge +2 lies 0.18 eV higher. The level (+1/−1) takes more than one electron at once, but there the charge 0 lies 0.01 eV higher, so near that a negative U isn't shown. The level (−1/−3) takes more than one electron at once, but there the charge −2 lies 0.10 eV higher, so near that a negative U isn't shown.", "At a charge of −3, it has 2 N at 2.17 Å, 1 Zn at 2.50 Å and 2 P at 2.59 Å, where N had 2 P at 1.63 Å and 1 Zn at 2.03 Å (of which 1 Zn is now 2.71 Å away), and lies 1.8 Å off the site, and one Zn atom has moved 0.9 Å off its site. At a charge of −1, it has 2 N at 2.16 Å, 1 Zn at 2.21 Å and 2 P at 2.31 Å, where N had 2 P at 1.63 Å and 1 Zn at 2.03 Å, and lies 1.0 Å off the site, and one Zn atom has moved 1.2 Å off its site. At a charge of +1, it has 2 N at 2.18 Å, 2 P at 2.28 Å and 1 Zn at 2.60 Å, where N had 2 P at 1.63 Å and 1 Zn at 2.03 Å, and lies 0.9 Å off the site, and one Zn atom has moved 1.2 Å away from the defect's site. At a charge of +3, it has 1 O at 1.96 Å and 2 N at 1.98 Å, where N had 2 P at 1.63 Å and 1 Zn at 2.03 Å (of which 1 Zn is now 2.65 Å away and 2 P are now 3.28 Å away), and lies 2.1 Å off the site, and one Zn atom has moved 2.8 Å away from the defect's site.", "By these energies the crystal can't form from N₂ and O₂ at 1000 K and 1 bar (−1.03 eV for N and −1.10 eV for O), so the growth that needs the least of those gases is taken, whether or not it is the best.", "At a charge of +3 and −1 at least one starting structure didn't settle, or rearranged the whole cell, and is left out. That near the conduction-band bottom, and at so high a charge, (−1/−3) may not lie in the gap at all, given the error of the correction for the cell's size.", "Where this defect's charge is +3, +2, +1 or −3, an atom has left its site, or a carrier lies some way off, so the defect has no clear centre. The size correction's point charge is then put at whichever of several places, among the defect's parts, makes the correction largest. One point charge describes so extended a defect only roughly, so those energies and their levels are less sure.", "With the Fermi level near enough to the valence-band top its energy may be below zero, and if so it would form until it had pushed the Fermi level back. The supercell's shape and volume were held, and the strain around this Zn reaches its images, so the formation energies may be too high or too low.", "The size correction reaches 1.8 eV, so the energy at a charge of +3 and −3 is less sure. The level (−1/−3) lies inside r²SCAN's own conduction band, and would leave the gap if it moved with that edge to HSE06's. No charge more positive than +3 was calculated, though it may reach one, so a level may be missing, and the formation energy too high. At a charge of +3 it has moved so far that it is really an interstitial beside a vacancy. Only the nearest neighbours are listed, so longer bonds may be left out. HSE06 often makes so wide a gap too narrow, by a few tenths of an eV or, in the widest, by over 2 eV, so levels may lie further from one edge or both than is given, and one just inside the true gap may be missed. The edges' error also passes into the formation energies of charged states, and of those with a shallow or localised carrier.", "At one or more charges, the potentials at the distant atoms, on which the correction for the supercell's size is aligned, disagree among themselves. So that correction is unusually uncertain there, and the values that it's likeliest to spoil aren't given."]}, "run_times": {"this_property": ["Our DFT code, r²SCAN single point, 9 runs: from 6 s (23 atoms, 32 k-points) to 50 s (92 atoms, 1 k-point, spin-polarised, charged cell) on 4 vCPUs (Intel Xeon), summing to 4.9 min.", "Our DFT code, HSE06 single point with band energies (23 atoms, 3×3×3 k-mesh, bands at 4 k-points): 37 s on 16 vCPUs (AMD EPYC).", "Our DFT code, r²SCAN single point with band energies (23 atoms, 5×5×5 k-mesh, bands at 4 k-points): 12 s on 4 vCPUs (Intel Xeon 6975P-C).", "Our DFT code, r²SCAN DFPT Γ-point phonons, permittivity and Born charges with their ground state (23 atoms, 32 k-points, further k-points of its own for the field's response): 49 s on 16 vCPUs (AMD EPYC).", "pydefect, finite-size charge corrections, 28 runs: 2 to 4 s each on 4 vCPUs, summing to 67 s.", "Its runs, timed or not, include those on the perfect crystal, and any on an element, but not those behind its hull of competing phases."]}}